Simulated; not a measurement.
{"formula": "NaRu2(P2O7)2", "space_group": "P-1", "property": "orbital make-up of the electronic states", "method": {"name": "r²SCAN, with Löwdin's projections of the states", "program": "our DFT code", "known_error": "In our tests on 61 crystals, our DFT code and VASP agreed within 0.05 eV on a centre and 1 point on a share nine times in ten, but another choice of orbitals often changes a share by 10 to 60% of itself, and typically moves a centre by 0.1 eV, or by 0.3 for an early metal's d and 0.7 for a metal's p."}, "notes": ["Our DFT code projects the states on free atoms' orbitals, made orthogonal by Löwdin's method, and our own script averages over energy, so counts and shares are approximate.", "A shell's centre is the mean energy of the middle 80% of its filled states, over all its element's atoms, and its marks are the means around their 10% and 90% points. Its count includes its share of the bonds, so a formally empty shell has one too.", "What a shell has below the lowest energy that is counted, as in the 2s bands of N, O and F, is left out, so its count can be short.", "Energies are from the Fermi level, and states are counted down to −12 eV. A shell may have gaps between its marks, so its centre is a mean and needn't be a level. Weight in a distant band can pull a mark far out, and the centre too.", "Densities of states are of both spins, and are converged to about 5%, except beside narrow peaks and in dips. Those at the Fermi level are averaged over about 0.1 eV, so beside a steep edge they take in its tail.", "The rest of the states lies in shells that aren't named, such as most elements' outer s, or in no orbital, as between the atoms. Most metals' empty p shells aren't projected on, so their neighbours' counts and shares take in part of that weight.", "The remaining notes are on the crystal's structure and ground state.", "Without a U, r²SCAN can turn an insulating oxide or halide with moments into a metal.", "r²SCAN can give a metal moments that are too large, or that the real one lacks, and can choose the wrong order."], "caution": "The crystal's structure or ground state is in some doubt; see the notes after the results.", "values": {"filled_shells": {"Ru 4d": {"electrons_per_atom": 6.0, "centre_eV": -3.23, "lower_mark_eV": -8.2, "upper_mark_eV": -0.4}, "P 3p": {"electrons_per_atom": 1.0, "centre_eV": -7.37, "lower_mark_eV": -9.1, "upper_mark_eV": -4.0}, "O 2p": {"electrons_per_atom": 4.8, "centre_eV": -5.19, "lower_mark_eV": -8.5, "upper_mark_eV": -2.9}}, "states_at_the_fermi_level_per_eV_per_atom": 0.15, "mean_states_per_eV_per_atom_in_ranges_from_the_fermi_level": {"−1.5 to 0 eV": 0.26, "−0.3 to 0 eV": 0.16, "0 to 0.3 eV": 0.16, "0 to 1.5 eV": 0.095}, "shares_at_the_fermi_level_percent": {"Ru 4d": 74, "O 2p": 21, "P 3p": 2, "the rest": 3}, "states_at_the_fermi_level_per_eV_per_atom_of_its_element": {"Ru 4d": 1.21, "P 3p": 0.013, "O 2p": 0.049}}, "structure": {"cell": {"a": 4.797, "b": 7.027, "c": 7.914, "alpha": 91, "beta": 92.28, "gamma": 106.51}, "sites": [["Na", "1a", 0, 0, 0], ["Ru", "1b", 0, 0, 0.5], ["Ru", "1e", 0.5, 0.5, 0], ["P", "2i", 0.0298, 0.6259, 0.7562], ["P", "2i", 0.3797, 0.7667, 0.3002], ["O", "2i", 0.1161, 0.8046, 0.6487], ["O", "2i", 0.1187, 0.3329, 0.0844], ["O", "2i", 0.1812, 0.9031, 0.2987], ["O", "2i", 0.1958, 0.5484, 0.3506], ["O", "2i", 0.2971, 0.5563, 0.7955], ["O", "2i", 0.3796, 0.1873, 0.5622], ["O", "2i", 0.4811, 0.7565, 0.12]], "relaxed_in": "r²SCAN", "starting_structure": "a calculated one from the Alexandria database"}, "ground_state": {"method": "r²SCAN", "program": "our DFT code", "energy_above_hull_meV_per_atom": 0, "magnetic_order": "ferromagnetic"}, "notes_on_the_results": {"notes": ["Within 1.5 eV of the Fermi level the density of states, per eV and atom and averaged over about 0.1 eV, is highest (0.41) at −1.30 eV. It stays above half of that from −1.58 to −0.68 eV, which reaches beyond those 1.5 eV. Unaveraged, it is under 0.002, as in a gap or a very light band, from about +0.78 to +1.68 eV.", "The remaining notes are on the crystal's structure and ground state.", "The crystal's relaxation began in space group P1 with 21 atoms in the primitive cell, and ended within 0.03 Å of the higher symmetry of space group P-1.", "The ground state leaves out spin–orbit coupling, which is strong on Ru, and can change or remove the moments, and with them the order and any gap."]}, "run_times": {"this_property": ["Our DFT code, r²SCAN single point with density of states (21 atoms, 240 k-points, 1,260-point k-mesh for the density of states, spin-polarised): 5.6 min on 16 vCPUs (AMD EPYC)."]}}